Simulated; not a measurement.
{"material": "PtSn₄ on β-Ga₂O₃(100)", "family": "contacts to zinc oxide and gallium oxide", "design": {"semiconductor": "beta-Ga2O3", "face": "(100)", "contact": "PtSn4"}, "name": "PtSn₄ on β-Ga₂O₃(100)", "semiconductor": "beta-Ga2O3", "semiconductor_face": "(100)", "contact": "PtSn4", "contact_structure": "relaxed from COD 1522862", "contact_space_group": "Ccce", "spin": "none, so any magnetic order is left out", "terminating_element": null, "segregated_element": null, "method": "Periodic cells of alternating semiconductor and contact, each with two interfaces and its own orientation of the contact, which takes the strain. The learned potential PET-MAD chose each cell's endings and arrangement. The DFT code then relaxed all but the semiconductor's middle in r²SCAN (PAW, 480 eV). A barrier joins r²SCAN's Fermi level to the bulk's HSE06 band edges through the electrostatic potential in that middle. It and the interface energy are means of the cell's two interfaces. The interface energy is against the bulk semiconductor and the strained contact, whose strain energy is the learned potential's, at the chemical potentials given, which are in the middle of any range that is left free, and against the pure element for any added atoms. That with no reservoir has each cell at the potentials that favour it least, of those that the two crystals allow. A relaxation has settled once its forces are under 0.12 eV/Å and the next step promises under 0.03 eV, or once they are under 0.35 eV/Å and two steps have gained under 0.03 eV.", "check_against_measurements": {"summary": "This method failed its comparison with measurements on such contacts. Against published electron barriers of 28 contacts on ZnO and β-Ga₂O₃, it was 0.57 eV off (root mean square), and 0.28 eV too low on average. The difference between two contacts was 0.75 eV off, which is worse than the 0.25 eV of predicting none, as it makes barriers vary with the metal far more than measured ones do. Compounds and interface energies are unchecked. That comparison came before the search was made to favour stoichiometric faces, and a rerun of most of its cases was still worse than predicting none. The calculated gaps of ZnO and β-Ga₂O₃ are only 2.50 and 4.19 eV, against a measured 3.35 (as quoted in Allen's thesis, University of Canterbury, 2008) and 4.88 (as quoted by Mock et al., Physical Review B 96, 245205, 2017), so hole barriers are probably too low. So these values are this method's, and aren't known to be a real contact's.", "properties": {}}, "notes": ["with one cell, the barrier is that of the arrangement found, and another search could give a different one", "every interface is clean and at 0 K; the search lets the outer 3 to 4 Å of each crystal mix, which for a reactive metal can take up most or all of the contact, as that may be only 11 Å thick", "the search is short and can miss the lowest arrangement, and the barriers have no image lowering or band bending", "the k-mesh is shifted to leave out the zone's centre, so states at a band's very edge aren't sampled; a negative barrier means that the Fermi level lies in the band, and its size is rough", "in choosing the cells, any more or less O than a stoichiometric face has was priced at whichever end of the semiconductor's range of chemical potentials favours it least"], "caution": "Some of these results are doubtful; see the notes after them.", "electron_barrier_eV": 0.78, "hole_barrier_eV": 3.4, "hse06_band_gap_eV": 4.19, "interface_energy_J_per_m2": 1.22, "interface_energy_with_no_reservoir_J_per_m2": 1.35, "values_are": "means over the cells", "cells_without_a_result": 0, "barrier_standard_error_eV": 0.27, "barrier_standard_error_is": "from the 0.27 eV by which such a contact's cells usually scatter", "chemical_potentials_against_the_elements_eV": {"Ga": -2.61, "O": -1.74, "Pt": -0.8, "Sn": -0.2}, "cells": [{"contact_face": "(001)", "contact_strains_percent": [1.0, -6.1], "area_angstrom2": 35.3, "formula": "Ga32O48Pt5Sn23", "electron_barrier_eV": 0.78, "hole_barrier_eV": 3.4, "interface_energy_J_per_m2": 1.22, "k_mesh": [6, 6, 1], "largest_force_eV_per_angstrom": 0.065, "relaxation_settled": true, "thickest_mixed_layer_angstrom": 0.0, "contact_atoms": 28, "contact_atoms_over_3.6_angstrom_from_the_semiconductors": 25, "structure_from_the_learned_potential": {"lattice_angstrom": [[-6.077, 0.0, 0.0], [-3.038, -5.808, 0.0], [-0.987, -1.968, 45.277]], "species": ["Sn", "Pt", "Sn", "Sn", "Sn", "O", "O", "O", "O", "Ga", "Ga", "Ga", "Ga", "O", "O", "O", "O", "Ga", "Ga", "Ga", "Ga", "O", "O", "O", "O", "O", "O", "O", "O", "Ga", "Ga", "Ga", "Ga", "O", "O", "O", "O", "Ga", "Ga", "Ga", "Ga", "O", "O", "O", "O", "O", "O", "O", "O", "Ga", "Ga", "Ga", "Ga", "O", "O", "O", "O", "Ga", "Ga", "Ga", "Ga", "O", "O", "O", "O", "O", "O", "O", "O", "Ga", "Ga", "Ga", "Ga", "O", "O", "O", "O", "Ga", "Ga", "Ga", "Ga", "O", "O", "O", "O", "Sn", "Sn", "Sn", "Pt", "Sn", "Sn", "Sn", "Sn", "Pt", "Sn", "Sn", "Sn", "Sn", "Sn", "Pt", "Sn", "Sn", "Sn", "Sn", "Pt", "Sn", "Sn", "Sn"], "cartesian_positions_angstrom": [[-7.122, -2.752, -17.008], [-5.073, -1.201, -16.146], [-3.851, -5.328, -14.942], [-3.199, -2.521, -14.796], [-6.473, -2.146, -13.84], [-7.604, -4.127, -10.998], [-4.551, -4.129, -11.004], [-4.555, -1.604, -10.993], [-1.526, -1.599, -10.98], [-6.074, -2.882, -10.719], [-3.044, -2.871, -10.71], [-4.56, -5.761, -10.08], [-7.598, -5.767, -10.088], [-3.038, -5.75, -9.035], [-6.082, -5.75, -9.036], [-6.08, -2.895, -8.832], [-3.04, -2.893, -8.825], [-1.52, -2.859, -7.796], [-4.562, -2.86, -7.797], [-6.082, -0.043, -7.061], [-3.042, -0.039, -7.061], [-1.526, -1.24, -6.964], [-4.559, -1.24, -6.968], [-4.559, -4.462, -6.876], [-7.604, -4.462, -6.878], [-3.037, -5.65, -5.054], [-6.074, -5.65, -5.054], [-3.038, -3.038, -4.931], [-6.076, -3.038, -4.931], [-7.596, -4.247, -4.864], [-4.557, -4.247, -4.864], [-6.076, -1.428, -4.054], [-3.038, -1.428, -4.054], [-4.557, -1.385, -3.02], [-1.519, -1.385, -3.02], [-7.596, -4.382, -2.931], [-4.557, -4.382, -2.931], [-6.076, -4.339, -1.897], [-3.038, -4.339, -1.897], [-4.557, -1.52, -1.087], [-1.519, -1.52, -1.087], [-3.038, -2.729, -1.02], [-6.076, -2.729, -1.02], [-3.038, -0.118, -0.913], [-6.076, -0.118, -0.913], [-4.557, -1.303, 0.913], [-1.519, -1.303, 0.913], [-7.596, -4.5, 1.02], [-4.557, -4.5, 1.02], [-6.076, -5.709, 1.087], [-3.038, -5.709, 1.087], [-4.557, -2.89, 1.897], [-1.519, -2.89, 1.897], [-3.038, -2.847, 2.931], [-6.076, -2.847, 2.931], [-3.038, -0.036, 3.02], [-6.076, -0.036, 3.02], [-4.557, -5.802, 4.054], [-7.596, -5.802, 4.054], [-3.038, -2.982, 4.864], [-6.076, -2.982, 4.864], [-7.596, -4.192, 4.931], [-4.557, -4.192, 4.931], [-1.519, -1.579, 5.062], [-4.558, -1.577, 5.053], [-6.089, -2.766, 6.881], [-3.04, -2.764, 6.882], [-3.05, -0.18, 6.976], [-6.086, -0.184, 6.976], [-1.528, -1.375, 7.064], [-4.567, -1.38, 7.06], [-6.077, -4.366, 7.801], [-3.039, -4.369, 7.795], [-4.554, -4.333, 8.837], [-7.597, -4.335, 8.835], [-4.563, -1.479, 9.041], [-1.523, -1.475, 9.042], [-6.081, -1.462, 10.086], [-3.043, -1.461, 10.087], [-4.554, -4.362, 10.72], [-7.596, -4.363, 10.716], [-3.034, -5.627, 10.99], [-6.077, -5.625, 10.992], [-3.035, -3.099, 11.019], [-6.079, -3.098, 11.028], [-1.416, -1.859, 13.916], [-8.236, -4.515, 15.215], [-4.249, -1.388, 15.058], [-6.228, -2.915, 16.298], [-5.004, -4.202, 14.102], [-2.169, -1.405, 17.256], [-5.113, -1.453, 18.366], [-7.274, -4.496, 18.372], [-3.086, -2.976, 19.492], [-4.355, -4.393, 17.482], [-7.041, -1.694, 20.597], [-4.896, -4.774, 20.521], [-4.025, -1.63, 21.692], [-8.021, -4.636, 21.664], [-6.029, -3.152, 22.744], [-1.959, -1.644, 23.883], [-4.025, -4.636, 23.87], [-5.005, -1.654, 24.957], [-7.062, -4.647, 24.93], [-2.996, -3.148, 26.04], [-7.1, -1.648, 27.16], [-4.97, -4.666, 27.158], [-3.986, -1.655, 28.345]]}, "structure_relaxed_in_r2scan": {"lattice_angstrom": [[-6.077, 0.0, 0.0], [-3.038, -5.808, 0.0], [-1.069, -1.95, 45.232]], "species": ["Sn", "Pt", "Sn", "Sn", "Sn", "O", "O", "O", "O", "Ga", "Ga", "Ga", "Ga", "O", "O", "O", "O", "Ga", "Ga", "Ga", "Ga", "O", "O", "O", "O", "O", "O", "O", "O", "Ga", "Ga", "Ga", "Ga", "O", "O", "O", "O", "Ga", "Ga", "Ga", "Ga", "O", "O", "O", "O", "O", "O", "O", "O", "Ga", "Ga", "Ga", "Ga", "O", "O", "O", "O", "Ga", "Ga", "Ga", "Ga", "O", "O", "O", "O", "O", "O", "O", "O", "Ga", "Ga", "Ga", "Ga", "O", "O", "O", "O", "Ga", "Ga", "Ga", "Ga", "O", "O", "O", "O", "Sn", "Sn", "Sn", "Pt", "Sn", "Sn", "Sn", "Sn", "Pt", "Sn", "Sn", "Sn", "Sn", "Sn", "Pt", "Sn", "Sn", "Sn", "Sn", "Pt", "Sn", "Sn", "Sn"], "cartesian_positions_angstrom": [[-7.075, -2.71, -16.976], [-5.026, -1.177, -16.054], [-3.841, -5.327, -14.802], [-3.15, -2.514, -14.697], [-6.434, -2.189, -13.819], [-7.613, -4.132, -10.966], [-4.55, -4.133, -10.971], [-4.551, -1.605, -10.95], [-1.537, -1.604, -10.934], [-6.078, -2.884, -10.753], [-3.045, -2.874, -10.702], [-4.562, -5.763, -10.067], [-7.6, -5.768, -10.073], [-3.041, -5.753, -9.011], [-6.083, -5.747, -9.01], [-6.079, -2.895, -8.838], [-3.044, -2.896, -8.809], [-1.515, -2.861, -7.807], [-4.569, -2.86, -7.803], [-6.079, -0.043, -7.059], [-3.042, -0.048, -7.058], [-1.52, -1.246, -6.954], [-4.563, -1.246, -6.951], [-4.562, -4.464, -6.863], [-7.596, -4.463, -6.864], [-3.04, -5.644, -5.036], [-6.078, -5.645, -5.036], [-3.038, -3.038, -4.931], [-6.076, -3.038, -4.931], [-7.596, -4.247, -4.864], [-4.557, -4.247, -4.864], [-6.076, -1.428, -4.054], [-3.038, -1.428, -4.054], [-4.557, -1.385, -3.02], [-1.519, -1.385, -3.02], [-7.596, -4.382, -2.931], [-4.557, -4.382, -2.931], [-6.076, -4.339, -1.897], [-3.038, -4.339, -1.897], [-4.557, -1.52, -1.087], [-1.519, -1.52, -1.087], [-3.038, -2.729, -1.02], [-6.076, -2.729, -1.02], [-3.038, -0.118, -0.913], [-6.076, -0.118, -0.913], [-4.557, -1.303, 0.913], [-1.519, -1.303, 0.913], [-7.596, -4.5, 1.02], [-4.557, -4.5, 1.02], [-6.076, -5.709, 1.087], [-3.038, -5.709, 1.087], [-4.557, -2.89, 1.897], [-1.519, -2.89, 1.897], [-3.038, -2.847, 2.931], [-6.076, -2.847, 2.931], [-3.038, -0.036, 3.02], [-6.076, -0.036, 3.02], [-4.557, -5.802, 4.054], [-7.596, -5.802, 4.054], [-3.038, -2.982, 4.864], [-6.076, -2.982, 4.864], [-7.596, -4.192, 4.931], [-4.557, -4.192, 4.931], [-1.522, -1.585, 5.038], [-4.561, -1.584, 5.038], [-6.08, -2.765, 6.865], [-3.045, -2.765, 6.865], [-3.044, -0.174, 6.953], [-6.085, -0.175, 6.952], [-1.526, -1.377, 7.059], [-4.564, -1.374, 7.059], [-6.081, -4.368, 7.805], [-3.052, -4.368, 7.803], [-4.566, -4.335, 8.833], [-7.606, -4.335, 8.815], [-4.569, -1.475, 9.013], [-1.53, -1.471, 9.012], [-6.088, -1.455, 10.072], [-3.05, -1.461, 10.073], [-4.57, -4.354, 10.743], [-7.61, -4.358, 10.711], [-3.045, -5.62, 10.956], [-6.097, -5.623, 10.949], [-3.042, -3.097, 10.968], [-6.099, -3.094, 10.964], [-1.24, -1.804, 14.052], [-8.016, -4.591, 14.926], [-4.178, -1.534, 14.925], [-6.089, -3.069, 16.326], [-4.87, -4.3, 14.056], [-2.06, -1.548, 17.262], [-5.049, -1.549, 18.339], [-7.129, -4.586, 18.333], [-3.045, -3.066, 19.473], [-4.049, -4.598, 17.276], [-7.066, -1.576, 20.612], [-5.089, -4.585, 20.602], [-4.033, -1.591, 21.632], [-8.112, -4.587, 21.614], [-6.074, -3.088, 22.764], [-2.042, -1.607, 23.895], [-4.043, -4.586, 23.9], [-5.071, -1.615, 24.976], [-7.104, -4.58, 24.924], [-3.044, -3.096, 26.09], [-7.119, -1.604, 27.208], [-5.031, -4.646, 27.199], [-4.018, -1.634, 28.376]]}}], "notes_on_the_results": {"notes": ["the search could add or remove atoms at the chemical potentials given, as if from a reservoir, and the interface energy includes what that gained; had the two crystals been their only source, with pure elements left over, the same cells would give 1.35 J/m², or less if those elements reacted in turn", "the valence edge is the highest level on the k-mesh, without spin–orbit coupling, so the gap and the hole barrier may be a little over this method's converged values"]}, "run_times": ["structure search with the learned potential PET-MAD (108 atoms): 570 s on 16 vCPUs (AMD EPYC).", "r²SCAN relaxation (108 atoms): 263 s on 16 vCPUs (AMD EPYC).", "r²SCAN single point (108 atoms): 539 s on 16 vCPUs (AMD EPYC)."]}